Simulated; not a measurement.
{"formula": "BaYb2Si3O10", "space_group": "P2_1/m", "property": "magnetic ground state among collinear orders", "method": {"name": "r²SCAN", "program": "dft", "known_error": "On compounds of Ce, Yb and the actinides in our tests, it told rightly whether a magnet has a net moment or is an antiferromagnet in 29 of 41, and gave moments to 30 of 43 that have no magnetic order."}, "notes": ["The moments are spins alone, and a site's is that within a sphere whose radius is about 0.4 of its atom's shortest bond.", "The values with spin–orbit coupling rest on a further run, with no atom moved and the spins started along c. All the others leave it out.", "r²SCAN binds trivalent Yb too weakly, by about 0.6 eV for each Yb atom beyond its usual error, and divalent YbCl₂ by 0.4, in our tests against measurement. It also puts Yb's filled 4f levels too high, which narrows the gap of a compound of divalent Yb or closes it.", "Beside the open 4f shell of trivalent Ce, Eu or Yb, the gap in r²SCAN usually opens at the 4f levels, and was 4 to 8 times too narrow in our tests on five oxides.", "With spin–orbit coupling a gap in r²SCAN is usually too narrow, so it needn't be nearer the real one than the gap without."], "caution": "Some of these results are doubtful; see the notes after them.", "values": {"magnetic_order": "antiferromagnetic", "kind_of_order_is_decided_in_this_method": true, "net_moment_μB_per_formula_unit": 0.0, "site_moments_μB": {"Yb": [0.94, -0.94]}, "with_spin_orbit": {"sizes_of_spin_moments_μB": {"Yb": 0.87}}, "without_it_on_the_same_k_points": {"sizes_of_spin_moments_μB": {"Yb": 0.94}}, "list_of_orders": [{"order": "the ground state's order (spins opposed in all of the Yb–Yb pairs at 3.51 Å, none at 3.64 Å, none at 5.39 Å and all at 5.41 Å)", "energy_meV_per_magnetic_atom": -1.4}, {"order": "spins opposed in all of the Yb–Yb pairs at 3.51 Å, none at 3.64 Å, none at 5.39 Å and none at 5.41 Å", "energy_meV_per_magnetic_atom": -1.4}, {"order": "spins opposed in all of the Yb–Yb pairs at 3.51 Å, none at 3.64 Å, all at 5.39 Å and none at 5.41 Å", "energy_meV_per_magnetic_atom": -1.3}, {"order": "spins opposed in all of the Yb–Yb pairs at 3.51 Å, none at 3.64 Å, all at 5.39 Å and all at 5.41 Å", "energy_meV_per_magnetic_atom": -1.3}, {"order": "parallel spins", "energy_meV_per_magnetic_atom": 0}]}, "structure": {"cell": {"a": 5.387, "b": 12.106, "c": 6.797, "beta": 106.64}, "sites": [["Ba", "2e", 0.2392, 0.25, 0.4829], ["Yb", "4f", 0.1557, 0.5998, 0.18], ["Si", "2e", 0.4197, 0.25, 0.0143], ["Si", "4f", 0.3047, 0.5589, 0.7107], ["O", "2e", 0.1248, 0.25, 0.8666], ["O", "2e", 0.6349, 0.25, 0.8908], ["O", "4f", 0.1038, 0.5486, 0.8515], ["O", "4f", 0.1596, 0.6195, 0.4973], ["O", "4f", 0.4379, 0.0574, 0.6909], ["O", "4f", 0.453, 0.1422, 0.1653]], "relaxed_in": "r²SCAN", "starting_structure": "a measured one from the Crystallography Open Database"}, "ground_state": {"method": "r²SCAN", "program": "dft", "energy_above_hull_meV_per_atom": 0}, "notes_on_the_results": {"notes": ["By their coarse meshes of k-points, the list's energies can be several meV off.", "Spins are opposed in all of the Yb–Yb pairs at 3.51 Å and in none at 3.64 Å. The spins form alternating (001) layers, 2.3 to 4.2 Å apart.", "This is the lowest state found from 18 collinear starts. The list's distances and energies, per Yb, are from rougher runs with fewer k-points, on the structure relaxed from parallel spins. With the full k-points, and relaxed only where that promised a gain, this state lies 1.0 meV per Yb below parallel spins. Relaxing this order promised next to no gain, so its structure is the one to which the parallel start relaxed. The list leaves out further states, from −1.1 up."]}}